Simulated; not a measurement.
{"formula": "RbCuSe4", "space_group": "P2_12_12_1", "property": "electric field gradients and quadrupole couplings", "method": {"name": "r²SCAN+rVV10", "program": "dft", "known_error": "In our tests on 74 crystals, 83 quadrupole couplings of various elements lay typically 10% from the measured ones, and within 25% four times in five, though small ones can be far off."}, "notes": ["The gradients are for atoms at rest. Vzz is the tensor's principal value of largest size. A coupling is the size of eQVzz/h, for the isotope's tabulated quadrupole moment Q (Stone, IAEA, INDC(NDS)-0833, 2021). A site's number counts its element's sites in the structure's order.", "The remaining notes are on the crystal's structure and ground state.", "r²SCAN+rVV10 puts Cu's and Ag's filled d levels too high, so such a compound's gap is typically 0.6 to 1.1 eV too narrow, and can close."], "structure": {"cell": {"a": 5.505, "b": 8.757, "c": 13.198}, "sites": [["Rb", "4a", 0.177, 0.0567, 0.3368], ["Cu", "4a", 0.0282, 0.1394, 0.0675], ["Se", "4a", 0.083, 0.5855, 0.928], ["Se", "4a", 0.142, 0.6905, 0.5986], ["Se", "4a", 0.1567, 0.3597, 0.8285], ["Se", "4a", 0.1605, 0.8817, 0.1003]], "relaxed_in": "r²SCAN+rVV10", "starting_structure": "a calculated one from the Materials Project"}, "values": {"sites": {"Rb": {"Vzz_1e21_V_per_m2": -2.4, "asymmetry": 0.45, "isotope": "87Rb", "quadrupole_coupling_size_MHz": 7.76, "highest_NQR_line_MHz": 4.01}, "Cu": {"Vzz_1e21_V_per_m2": -2.41, "asymmetry": 0.48, "Vzz_axis": "towards a neighbouring Se", "isotope": "63Cu", "quadrupole_coupling_size_MHz": 12.8, "highest_NQR_line_MHz": 6.65}, "Se1": {"Vzz_1e21_V_per_m2": -58.7, "asymmetry": 0.39}, "Se2": {"Vzz_1e21_V_per_m2": 52.5, "asymmetry": 0.2}, "Se3": {"Vzz_1e21_V_per_m2": -47.9, "asymmetry": 0.46}, "Se4": {"Vzz_1e21_V_per_m2": 51.1, "asymmetry": 0.33}}}, "ground_state": {"method": "r²SCAN+rVV10", "program": "dft", "energy_above_hull_meV_per_atom": 0, "magnetic_order": "none"}, "notes_on_the_results": {"notes": ["By Löwdin's projections, Cu's d orbitals hold 9.76 electrons, and dxy + dx²−y² − (dxz + dyz)/2 − dz² is −0.02, with z along the axis of Vzz. These counts move charge from anions to cations, so they compare only between sites with like neighbours, and to about 0.03 electron. A positive imbalance makes Vzz more positive, but uneven p orbitals, which aren't counted, often outweigh it."]}, "run_times": {"this_property": ["r²SCAN+rVV10 single point with electric field gradients (24 atoms, 60 k-points): 33 s on 16 vCPUs (AMD EPYC).", "r²SCAN+rVV10 single point (24 atoms, 60 k-points): 50 s on 16 vCPUs (AMD EPYC).", "Together these used 22 vCPU-minutes."]}}